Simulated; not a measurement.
{"formula": "RbPb2Br5", "space_group": "I4/mcm", "property": "the band gap in LAK, TASK, mTASK or HLE17, semilocal stand-ins for a hybrid", "method": {"name": "a meta-GGA made for gaps, starting from the crystal as relaxed in r²SCAN+rVV10", "program": "VASP 6.6.1", "settings": {"functional": "TASK"}, "run_in": "TASK", "in_general": "Each meta-GGA is self-consistent on the ground state's structure and magnetic order, without spin–orbit coupling. Against measured gaps, our mean signed errors for s–p semiconductors and for insulators over 4.5 eV were: TASK +0.1 and −0.5 eV, mTASK +0.4 and +0.5, LAK −0.2 and −2.4, HLE17 −0.3 and −1.7, and r²SCAN −0.6 and −2.5. All were low for oxides with empty d shells, and TASK averaged −0.7 in oxides and fluorides. VASP gives the levels, and our own scripts find the band edges. Any check in GPAW calls Libxc through a wrapper of our own for LAK and HLE17, and makes some of its PAW files afresh.", "caveats": ["With Tl, Pb or Bi, TASK's gaps lay 0.9 eV over the measured ones on average in our 15 tests, partly for want of spin–orbit coupling."]}, "notes": ["With Tl, Pb or Bi, TASK's gaps lay 0.9 eV over the measured ones on average in our 15 tests, partly for want of spin–orbit coupling."], "values": {"band_gap_in_TASK_in_eV": 4.2, "excess_of_the_least_direct_gap_over_the_band_gap_in_TASK_in_eV": 0.14}, "structure": {"cell": {"a": 8.394, "c": 14.41}, "sites": [["Rb", "4a", 0, 0, 0.25], ["Pb", "8h", 0.1633, 0.6633, 0], ["Br", "4c", 0, 0, 0], ["Br", "16l", 0.1549, 0.6549, 0.3629]], "relaxed_in": "r²SCAN+rVV10", "starting_structure": "a measured one from the Crystallography Open Database"}, "notes_on_the_results": {"notes": ["Band gap in TASK, by VASP, on the structure that r²SCAN+rVV10 gave: 4.20 eV, indirect, from a point near k = (0.56, 0, 0.04) to the zone-boundary point k = (0, 0, 1). The least direct gap is 4.34 eV, at the zone-boundary point k = (0, 0, 1). Here k is in the reciprocal axes of the conventional cell.", "Band gap in r²SCAN+rVV10 itself, by our DFT code in the ground state: 3.35 eV, indirect, from a point near k = (0.56, 0, 0.03) to the zone-boundary point k = (0, 0, 1)."]}, "run_times": {"this_calculation": ["VASP, TASK ground state and band-edge search (16 atoms, 16 k-points): 11 min on 16 vCPUs (Intel Xeon)."]}}